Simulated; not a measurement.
{"formula": "ZrSe3", "space_group": "P2_1/m", "property": "an insulator's optical gap, which is its quasiparticle gap less the exciton's binding", "method": {"name": "G₀W₀ with the Wannier–Mott model, starting from the crystal as relaxed in r²SCAN+rVV10", "program": "dft", "as_run": ["Optical gap by G₀W₀, with the Wannier–Mott model in place of the Bethe–Salpeter equation, in the DFT code, from r²SCAN's states on its structure from r²SCAN+rVV10. Spin–orbit coupling, phonons and the ions' screening are left out."], "by_quantity": ["optical gap: G₀W₀ and the Wannier–Mott model, for the lowest exciton, which may be dark or indirect; estimated for the indirect exciton, with the direct one at 1.50 eV, and with the binding by the Wannier–Mott model"], "in_general": "The lowest singlet exciton's binding energy is taken off G₀W₀'s gap from r²SCAN, which copper can make 1 eV too low. Spin–orbit coupling, phonons and the ions' screening are left out. The result missed 45 measured optical gaps above 3 eV by 0.4 eV on average, against HSE06's 0.8. It was 0.3 eV too high in d⁰ and f⁰ oxides under 5 eV, probably partly because our basis is incomplete, and averaged 0.3 too low above 5 eV. The DFT code calculates the quasiparticle levels and solves the equation. Our own scripts extrapolate both in k-points and basis, subtract the binding from the gap, and use the Wannier–Mott formula for an exciton that is too wide.", "caveats": ["No parameter was fitted to measurement, but r²SCAN is G₀W₀'s usual start here because it came nearest to measured gaps in tests, which may have included this crystal."]}, "notes": ["Optical gap by G₀W₀, with the Wannier–Mott model in place of the Bethe–Salpeter equation, in the DFT code, from r²SCAN's states on its structure from r²SCAN+rVV10. Spin–orbit coupling, phonons and the ions' screening are left out."], "caution": "Some of these results are doubtful; see the notes after them.", "structure": {"cell": {"a": 5.438, "b": 3.762, "c": 9.494, "beta": 97.56}, "sites": [["Zr", "2e", 0.2144, 0.25, 0.3435], ["Se", "2e", 0.0446, 0.25, 0.8267], ["Se", "2e", 0.6141, 0.25, 0.8326], ["Se", "2e", 0.737, 0.25, 0.4456]], "relaxed_in": "r²SCAN+rVV10", "starting_structure": "a measured one from the Crystallography Open Database"}, "values": {"optical_gap_by_G₀W₀_and_the_Wannier–Mott_model_in_eV": "1.24 (estimated for the indirect exciton, with the direct one at 1.50 eV, and with the binding by the Wannier–Mott model)", "energy_of_the_lowest_direct_exciton_by_G₀W₀_and_the_Wannier–Mott_model_in_eV": 1.5, "excess_of_the_least_direct_gap_over_the_band_gap_by_G₀W₀_before_the_exciton_in_eV": 0.27, "binding_energy_of_the_exciton_that_the_optical_gap_counts_in_eV": "0.06 (by the Wannier–Mott model)", "band_gap_by_G₀W₀_before_the_exciton_in_eV": 1.3, "is_found_to_have_a_dark_or_weak_lowest_exciton_with_no_bright_line_within_0.4_eV_(counted_as_no_if_its_brightness_isn't_calculated)": false}, "notes_on_the_results": {"notes": ["Band gap by G₀W₀: 1.30 eV, indirect, from Γ to the zone-boundary point k = (0.5, 0, 0). The least direct gap is 1.56 eV, at the zone-boundary point k = (0, 0, 0.5). Here k is in the reciprocal axes of the conventional cell.", "The exciton is too wide for the equation's k-meshes, so its binding there isn't settled. The Wannier–Mott model stands in, with r²SCAN's masses and an electronic permittivity of 9.31 by perturbation theory. It gives a binding energy of 0.06 eV. The exciton's brightness isn't calculated.", "Optical gap: 1.24 eV, with a numerical error of about 0.06 eV. That is an estimate of the indirect exciton's energy. Only the direct exciton is calculated, which lies at 1.50 eV, and the indirect one is taken to be bound as strongly. Light makes an indirect exciton only with a phonon, so absorption begins weakly."], "on_the_method": {"caveats": ["The exciton is too wide for the equation's k-meshes, so its binding there isn't settled. The Wannier–Mott model stands in, with r²SCAN's masses and an electronic permittivity of 9.31 by perturbation theory. It gives a binding energy of 0.06 eV.", "Optical gap: 1.24 eV, with a numerical error of about 0.06 eV. That is an estimate of the indirect exciton's energy."], "uncertainty_of_the_calculation": {"optical gap": "0.06 eV"}}}, "run_times": {"this_calculation": ["G₀W₀@r²SCAN quasiparticle energies with their ground state, 3 runs (8 atoms): from 17 s (40 k-points, 497 bands, 100 eV screening cutoff) to 68 s (72 k-points, 497 bands, 100 eV screening cutoff) on 16 vCPUs, summing to 1.8 min.", "G₀W₀@r²SCAN quasiparticle energies with their ground state, 3 runs (8 atoms, 4 k-points): from 48 s (497 bands, 100 eV screening cutoff) to 2.3 min (987 bands, 165 eV screening cutoff) on 4 vCPUs (Intel Xeon), summing to 4.2 min.", "r²SCAN+rVV10 single point with band energies (8 atoms, 120 k-points, bands at 35 k-points): 21 s on 4 vCPUs (Intel Xeon).", "r²SCAN single point, 2 runs (8 atoms): 15 s (48 k-points) and 20 s (210 k-points) on 4 vCPUs (Intel Xeon).", "r²SCAN single point with band energies (8 atoms, 120 k-points, bands at 191 k-points): 21 s on 16 vCPUs (Intel Xeon).", "r²SCAN single point with band energies, 6 runs (8 atoms): from 11 s (120 k-points, bands at 11 k-points) to 69 s (210 k-points, bands at 53 k-points) on 4 vCPUs (Intel Xeon), summing to 2.9 min.", "r²SCAN DFPT permittivity and Born charges with their ground state (8 atoms, 252 k-points, 1,080-point k-mesh for the field's response in a reduced basis, 2,816-point k-mesh for the sum of the electric susceptibility): 5.1 min on 16 vCPUs (AMD EPYC).", "BSE@r²SCAN singlet and triplet excitons with their ground state and RPA screening, 4 runs (8 atoms, 6 valence and 4 conduction bands, 155 empty bands in the screening, 50 eV screening cutoff): from 85 s (60 k-points) to 5.9 min (40 k-points) on 16 vCPUs, summing to 14 min.", "Together these used 6.1 vCPU-hours."]}}